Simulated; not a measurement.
{"formula": "EuNi5P3", "space_group": "Cmcm", "property": "magnetic moments under pressure", "method": {"name": "r²SCAN, from cells of slightly less and more volume with the shape and atoms relaxed, at 0 K", "program": "dft", "known_error": "In our tests of r²SCAN on three strongly magnetic metals, the net moment's fall with pressure was within 12% of the measured one in two of them, but three times too small in YFe₂, and in 29 crystals whose d ln m/d ln V was 1 or more, another meta-GGA found no magnetic order in half, and typically differed by a factor of two in the rest."}, "notes": ["The remaining notes are on the crystal's structure and ground state.", "r²SCAN puts Eu's filled 4f levels too high, which narrows the gap of a compound of divalent Eu or closes it, and its volume can be 5% too small. It also binds trivalent Eu too weakly, by about 0.6 eV for each Eu atom beyond its usual error, in our test against measurement.", "r²SCAN can choose the wrong magnetic order in a metal."], "caution": "The crystal's structure or ground state is in some doubt; see the notes after the results.", "structure": {"cell": {"a": 3.573, "b": 11.609, "c": 11.422}, "sites": [["Eu", "4c", 0, 0.1614, 0.25], ["Ni", "4a", 0, 0, 0], ["Ni", "8f", 0, 0.1981, 0.5684], ["Ni", "8f", 0, 0.4493, 0.1448], ["P", "4c", 0, 0.8833, 0.25], ["P", "8f", 0, 0.3815, 0.5398]], "relaxed_in": "r²SCAN", "starting_structure": "a calculated one from the Materials Project"}, "values": {"log_moment_slope_with_log_volume": 0.01, "hydrostatic_bulk_modulus_GPa": 163}, "ground_state": {"method": "r²SCAN", "program": "dft", "energy_above_hull_meV_per_atom": 0, "magnetic_order": "antiferromagnetic", "kind_of_order_is_decided_in_this_method": false}, "notes_on_the_results": {"notes": ["With 2% less and more volume (steps of 0.02 in ln V), and the shape and atoms relaxed, in the same magnetic order, the pressure changes by +3.41 and −3.10 GPa, which is a bulk modulus of 163 GPa. Each 1% of volume changes a by 0.36%, b by 0.31% and c by 0.33%.", "The integral of the spin density's size, which is 0.79 μB per atom, changes by −0.01% when squeezed and by +0.01% when stretched, so d ln m/d ln V is 0.01.", "The remaining notes are on the crystal's structure and ground state.", "The magnetic order is undecided, since the lowest states are too close to rank with confidence."]}, "run_times": {"this_property": ["r²SCAN relaxation in a fixed cell, 6 runs (36 atoms, 180 k-points, spin-polarised): from 79 s (4 steps) to 3.6 min (3 steps) on 16 vCPUs, summing to 13 min."]}}